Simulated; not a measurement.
{"title": "HF replacing Cl on (*Si)₃SiCl, on Si(111), with one Cl on each top Si atom", "sort": "exchange of an end group", "process": "chemical etching, by neutral molecules or atoms in a vacuum, with no ions, light or solvent", "equation": "(*Si)₃SiCl + HF(g) → (*Si)₃SiF + HCl(g)", "notation": "A star marks an atom that is bound to the rest of the solid, a dot a dangling bond, and (g) one molecule or atom in the gas.", "surface": "Si(111), with one Cl on each top Si atom.", "molecules": ["HF, hydrogen fluoride"], "series": [{"series": "A molecule breaks one of a surface atom's bonds (the proton's relay: none; the surface: Si(111), with one Cl on each top Si atom; the site: 1; the bond: to Cl; the atom's end groups: Cl; the atom's bonds to the solid: 3)", "what_changes": "the etchant", "here": "HF"}, {"series": "A molecule breaks one of a surface atom's bonds (the etchant: HF; the proton's relay: none; the atom's end groups: Cl; the atom's bonds to the solid: 3; the kind of bond: an end group's)", "what_changes": "the surface and its site", "here": "Si(111), with one Cl on each top Si atom; site 1; (*Si)₃SiCl; bond to Cl"}], "method": {"slab": "The slab was cut from the bulk crystal, with 3 bilayers and an H-capped back. The lowest bilayer and its H are held. For this record DFT relaxed all but the 27 held atoms of the slab's 72 (Si₅₄H₉Cl₉), in a periodic cell of 11.53 by 11.53 Å at 120° (1.15 nm²) that is 25 Å high. The cell's sides and the held atoms' places were set beforehand, with our DFT code, another plane-wave PAW code.", "dft": "Plane-wave PAW DFT in VASP 6.6.1, with a cutoff of 500 eV, a 2×2 mesh of k-points shifted from Γ by 0.5 and 0.5 of a step, Gaussian smearing of 0.01 eV and a dipole correction. Each gas is one molecule in a box, at the same cutoff. The PAW datasets are VASP's Cl_h, F_GW_new, H_GW and Si, whose projectors are applied in real space on slabs. Structures were converged on r²SCAN+rVV10's own forces, to 0.03 eV/Å unless a doubt says otherwise, by our optimiser, in which a learned potential only chooses the next point. Each energy is then a single point from a fresh start, with its total moment held at a whole number. Where a closed shell on a slab had orbitals that polarise easily, or a narrow gap, a start with opposed moments was tried too, and a triplet if that won, if the gap was narrow or, in r²SCAN+rVV10, if one atom had filled and empty levels close together. A molecule with a small gap was tried at other total moments. Other methods began from r²SCAN+rVV10's moments, and on a slab kept an open shell's total. The lowest state is given, and that search can miss a lower one. The values in HSE06-D3(BJ), rev-vdW-DF2 and RPBE are such single points on r²SCAN+rVV10's structures, and not those methods' own minima or saddles. RPBE has no dispersion term, so can put a state that dispersion binds, as it does a large adsorbed molecule, far too high. Short launches in RPBE start each run, seed its spins, and print the charges of r²SCAN+rVV10's orbitals, which they then hold still. Their energies and forces, of which VASP can warn, aren't used. HSE06's exact exchange is on VASP's coarser grid (PRECFOCK = Fast), which by an estimate puts about 1% of such cases off by 0.02 to 0.05 eV, or over 10% of a small value.", "search": "Paths were searched with the potential PET-MAD (PET-MAD-S 1.6, learned from r²SCAN without spin), with D3(BJ) added. From 1 choice of reacting atoms it relaxed 97 poses with the bonds half made, tried to climb from 3 of them to saddles, and drove the bonds from 10 other starts, and found 13 paths, repeats included. 2 of the lowest paths were then tried in DFT. The record gives one that runs downhill from the gas if there is one, and otherwise the lowest, preferring those without side reactions. Each saddle has a negative curvature in DFT, and was followed down on both sides. A lower path, or another reaction altogether, may exist. Any barrier between the gas and the path's start wasn't searched for in DFT. Beside those counts, a second search from 23 new starts, with another learned potential, offered DFT one further path. The path that is given came from it. The lowest product was also sought by a second search, from new starts.", "clusters": "A value “on a cluster” is the slab's in HSE06-D3(BJ), plus the named method's less HSE06-D3(BJ)'s on H10ClFSi4, which is cut from each structure around the reacting atoms, with H on its 9 cut bonds. A gas is its own cluster. Those runs are PySCF's, all-electron and scalar-relativistic (X2C), with density fitting and no counterpoise correction. The functionals are in x2c-TZVPPall with added diffuse functions, and the VV10 and rVV10 terms are evaluated on densities that were converged without them. CCSD(T) is on restricted Hartree–Fock orbitals in x2c-TZVPPall, with a frozen core, and without the empty natural orbitals that MP2 and HSE06 hardly fill. MP2 adds those orbitals and the step to x2c-QZVPPall with diffuse functions, without extrapolating. Whatever the cluster leaves out, such as most of a molecule's binding by dispersion, stays the hybrid's. As a test of the cut, the change from r²SCAN+rVV10 to HSE06-D3(BJ) in the barrier differs by 0.02 eV between cluster and slab, or 2% of that value. In six steps of deposition, ωB97M-V's values on a cluster lay a mean 0.07 eV (6%) from its values on the whole slab in our DFT code, mostly binding more, and 0.19 eV (25%) for one adsorption.", "zero_point_terms": "They are harmonic, from the vibrations of 7 atoms at and around the reacting bonds, with all the others held. DFT's are from central differences of 0.03 Å, which soften the turning of an X–H, so that a free H₂'s or HF's reads up to about 200i cm⁻¹. "}, "known_errors": ["Where 17 saddles from the same search were set against experiments, mostly for small molecules on silicon and metals, r²SCAN+rVV10's energy from the gas was off by 0.38 eV on average (70% of their mean size), and too low in 16. Against seven measured activation energies of eliminations from silanes, halodisilanes and germanes in the gas, r²SCAN+rVV10 with zero-point terms was off by 0.18 eV on average (8%), and missed our mark on the changes between like reactions (0.28 eV off, or about 100% of their mean size). On those molecules ωB97M-V (7%) and CCSD(T) (5%) met our marks. The highest step of one atom's removal didn't predict the measured activation energies of eight whole etches of Si and SiO₂, and missed our mark. Three of those, all by halogens or their atoms, had a stage for which no path to a stable product was found, and the other five were off by 0.8 eV on average (about 80%). These checks, and any counts of repeated searches, are from calculations in our DFT code, another code. The quickest 26 of 28 steps that were searched afresh in both codes had the same sort of outcome, though in one a search found only a part of the path. Their r²SCAN+rVV10 barriers and other energies differed by a mean 0.018 eV (under 2%), and by at most 0.05 eV but for two reaction energies (0.13 and 0.28 eV), whose searches probably found different products. The other 2 weren't compared.", "In a random 44 steps with a whole barrier, a harder search from another seed moved that by a mean 0.04 eV (3%), and lowered no highest saddle by over 0.05 eV, but in two it found only a barrier 0.3 or 0.5 eV (5 or 48%) higher. Of eight with a partial or stray path, it lowered one by 1.05 eV (75% of those barriers' mean). Of 11 with no barrier, it gave a saddle in one. ", "Energies are electronic ones, extrapolated to no smearing, with no zero-point, thermal or entropy terms and no spin–orbit coupling. They hold for this slab and coverage, and the slab's size wasn't varied for this case."], "doubts": ["Some of these results are doubtful; see the notes after them."], "reacting_bonds": {"mechanism_searched": "The reacting Si atom gains F, and the Cl atom from which it parts gains H.", "site_and_mechanism": "directly", "bonds_to_form": ["Si46–F73", "Cl64–H74"], "bonds_to_break": ["F73–H74", "Si46–Cl64"]}, "outcome": "One saddle was found on the path.", "values": [{"quantity": "barrier", "definition": "The energy of the saddle less that of the adsorbed complex. The path itself starts 0.62 eV above the latter, and no barrier between those two was calculated.", "eV": {"r²SCAN+rVV10": 1.43, "CCSD(T) on a cluster": 1.77, "HSE06-D3(BJ)": 1.61, "rev-vdW-DF2": 1.32, "RPBE": 1.75, "ωB97M-V on a cluster": 1.61}, "agreement": "The slab's 3 methods with dispersion span 0.29 eV, or 20% of r²SCAN+rVV10's value.", "zero_point_term_to_add_eV": {"r²SCAN+rVV10": -0.08}}, {"quantity": "saddle's energy from the gas", "definition": "The energy of the saddle less that of the reactants apart. It's negative where the saddle lies below the gas's level.", "eV": {"r²SCAN+rVV10": 1.26, "CCSD(T) on a cluster": 1.65, "HSE06-D3(BJ)": 1.48, "rev-vdW-DF2": 1.19, "RPBE": 1.76, "ωB97M-V on a cluster": 1.48}, "agreement": "The slab's 3 methods with dispersion agree on the sign, and span 0.29 eV, or 23% of r²SCAN+rVV10's value. RPBE, without dispersion, has the same sign as r²SCAN+rVV10.", "zero_point_term_to_add_eV": {"r²SCAN+rVV10": -0.05}}, {"quantity": "reverse barrier", "definition": "The energy of the saddle less that of the path's end.", "eV": {"r²SCAN+rVV10": 1.63, "CCSD(T) on a cluster": 1.97, "HSE06-D3(BJ)": 1.72, "rev-vdW-DF2": 1.5, "RPBE": 2.12, "ωB97M-V on a cluster": 1.8}, "agreement": "The slab's 3 methods with dispersion span 0.22 eV, or 13% of r²SCAN+rVV10's value.", "zero_point_term_to_add_eV": {"r²SCAN+rVV10": -0.04}}, {"quantity": "adsorption energy", "definition": "The energy of the adsorbed complex less that of the reactants apart. It's negative where the gas binds, before it reacts. Only places near the reacting sites were searched.", "eV": {"r²SCAN+rVV10": -0.17, "CCSD(T) on a cluster": -0.12, "HSE06-D3(BJ)": -0.13, "rev-vdW-DF2": -0.14, "RPBE": 0.01, "ωB97M-V on a cluster": -0.13}, "agreement": "The slab's 3 methods with dispersion agree on the sign, and span 0.04 eV, or 24% of r²SCAN+rVV10's value.", "zero_point_term_to_add_eV": {"r²SCAN+rVV10": 0.03}}, {"quantity": "reaction energy", "definition": "The energy of the products apart less that of the reactants apart. It's negative where the step releases energy. The surface after was relaxed from this path's end, and may not be in its lowest form.", "eV": {"r²SCAN+rVV10": -0.18, "CCSD(T) on a cluster": -0.12, "HSE06-D3(BJ)": -0.02, "rev-vdW-DF2": -0.11, "RPBE": -0.36, "ωB97M-V on a cluster": -0.12}, "agreement": "The slab's 3 methods with dispersion agree on the sign, and span 0.16 eV, or 89% of r²SCAN+rVV10's value. RPBE, without dispersion, has the same sign as r²SCAN+rVV10.", "zero_point_term_to_add_eV": {"r²SCAN+rVV10": -0.04}}, {"quantity": "reaction energy before anything leaves", "definition": "The energy of the path's end less that of the reactants apart.", "eV": {"r²SCAN+rVV10": -0.38, "CCSD(T) on a cluster": -0.32, "HSE06-D3(BJ)": -0.24, "rev-vdW-DF2": -0.31, "RPBE": -0.36, "ωB97M-V on a cluster": -0.32}, "agreement": "The slab's 3 methods with dispersion agree on the sign, and span 0.14 eV, or 37% of r²SCAN+rVV10's value. RPBE, without dispersion, has the same sign as r²SCAN+rVV10.", "zero_point_term_to_add_eV": {"r²SCAN+rVV10": -0.01}}, {"quantity": "desorption energy of what leaves", "definition": "The energy of the products apart less that of the path's end. It includes the surface's relaxation afterwards, and no barrier to it was searched for.", "eV": {"r²SCAN+rVV10": 0.2, "CCSD(T) on a cluster": 0.2, "HSE06-D3(BJ)": 0.22, "rev-vdW-DF2": 0.2, "RPBE": 0.01, "ωB97M-V on a cluster": 0.2}, "agreement": "The slab's 3 methods with dispersion agree on the sign, and span 0.02 eV, or 10% of r²SCAN+rVV10's value.", "zero_point_term_to_add_eV": {"r²SCAN+rVV10": -0.03}}], "rate_constants": {"about": "log₁₀ of rates in s⁻¹ over one saddle at one site, by harmonic transition-state theory. Each takes its method's energies, and r²SCAN+rVV10's quantum vibrations of the atoms that the zero-point terms cover, with those under 50 cm⁻¹ raised to that. The spread is that of the methods with dispersion. It isn't the whole error, since tunnelling, other paths, anharmonic motion and the other atoms' entropy are left out. None is given where a barrier is too low for the theory, or from a molecule that the method binds by under 3kT. They haven't been checked against measurements, and aren't rates of growth or etching.", "tables": [{"of": "From the gas over the saddle. It's for a free site and an ideal gas at 1 Torr, and holds while adsorbed molecules mostly desorb again. None is given where they would mostly fill the site.", "rates": [{"celsius": 25, "log10_per_second": {"r²SCAN+rVV10": -17.4, "CCSD(T) on a cluster": -24.0, "HSE06-D3(BJ)": -21.1, "rev-vdW-DF2": -16.2, "RPBE": -25.9, "ωB97M-V on a cluster": -21.2}, "spread_in_decades": 7.8}, {"celsius": 250, "log10_per_second": {"r²SCAN+rVV10": -8.7, "CCSD(T) on a cluster": -12.5, "HSE06-D3(BJ)": -10.9, "rev-vdW-DF2": -8.1, "RPBE": -13.6, "ωB97M-V on a cluster": -10.9}, "spread_in_decades": 4.4}, {"celsius": 600, "log10_per_second": {"r²SCAN+rVV10": -4.1, "CCSD(T) on a cluster": -6.3, "HSE06-D3(BJ)": -5.3, "rev-vdW-DF2": -3.6, "RPBE": -7.0, "ωB97M-V on a cluster": -5.3}, "spread_in_decades": 2.7}]}, {"of": "From the adsorbed complex over the saddle. The molecule can desorb instead, so this doesn't rank gases by how readily they react.", "rates": [{"celsius": 25, "log10_per_second": {"r²SCAN+rVV10": -11.5, "CCSD(T) on a cluster": -17.2, "HSE06-D3(BJ)": -14.6, "rev-vdW-DF2": -9.7, "RPBE": null, "ωB97M-V on a cluster": -14.5}, "spread_in_decades": 7.5}, {"celsius": 250, "log10_per_second": {"r²SCAN+rVV10": -2.0, "CCSD(T) on a cluster": null, "HSE06-D3(BJ)": null, "rev-vdW-DF2": null, "RPBE": null, "ωB97M-V on a cluster": null}}]}, {"of": "Backwards from the path's end over the saddle. The molecule can desorb instead, so this doesn't rank gases by how readily they react.", "rates": [{"celsius": 25, "log10_per_second": {"r²SCAN+rVV10": -15.6, "CCSD(T) on a cluster": -21.2, "HSE06-D3(BJ)": -16.9, "rev-vdW-DF2": -13.3, "RPBE": null, "ωB97M-V on a cluster": -18.3}, "spread_in_decades": 7.9}, {"celsius": 250, "log10_per_second": {"r²SCAN+rVV10": -4.2, "CCSD(T) on a cluster": -7.4, "HSE06-D3(BJ)": -5.0, "rev-vdW-DF2": -2.9, "RPBE": null, "ωB97M-V on a cluster": -5.7}, "spread_in_decades": 4.5}]}]}, "notes": ["A separate search over sites and conformers found no product of this equation alone that lies more than 0.05 eV below this path's."], "states": {"about": "All of these are r²SCAN+rVV10's, unless a key names another method. An atom's number is its place in the cell, and a bonded neighbour is any atom within about 1.3 times the sum of the covalent radii, which at a saddle can be a mere contact. Energies count from the surface before the step, with any arriving gas far away. An imaginary wavenumber is from DFT's curvature along a direction that the optimiser's model gave, so its size is roughly a lower limit. Stiff vibrations are the harmonic ones above 1300 cm⁻¹, of the atoms around the reacting bonds alone. A slab's gap and edges are those of the whole thin slab at its k-points, surface states and underside included, so they aren't the material's own. Those points omit Γ, so they can overstate even the slab's gap, and serve only to compare states. Where a molecule has no bound empty level, its LUMO is a state of its box. The dipole is the whole cell's, and is positive where its positive end is on top. Bader's charges are left out where their basins were doubtful, and on a slab with covalent bonds between like atoms, where their signs can mislead. Hirshfeld's are on another scale, and are usually several times smaller. ", "in_order": [{"state": "the surface before the step", "is": "a minimum", "lengths_Å": {"Si46–Cl64": 2.06}, "bonded_neighbours_Å": {"Si46": "Cl64 2.06, Si45 2.35, Si37 2.35, Si43 2.35", "Cl64": "Si46 2.06"}, "hirshfeld_charges_e": {"Si46": 0.1, "Cl64": -0.08}, "gap_eV": {"r²SCAN+rVV10": 1.33, "HSE06-D3(BJ)": 1.76}, "band_edges_from_the_vacuum_eV": {"r²SCAN+rVV10": {"highest_filled": -6.03, "lowest_empty": -4.7}, "HSE06-D3(BJ)": {"highest_filled": -6.34, "lowest_empty": -4.58}}, "dipole_e_Å": -0.69}, {"state": "the arriving gas", "is": "a molecule of HF", "lengths_Å": {"F73–H74": 0.92}, "stiff_vibrations_per_cm": [4055], "bonded_neighbours_Å": {"F73": "H74 0.92", "H74": "F73 0.92"}, "hirshfeld_charges_e": {"F73": -0.22, "H74": 0.22}, "homo_lumo_gap_eV": {"r²SCAN+rVV10": 9.72, "HSE06-D3(BJ)": 10.73}}, {"state": "the adsorbed complex", "is": "a minimum off the path, the lowest that was found with the gas whole, which may lie at another site", "energy_eV": -0.17, "lengths_Å": {"F73–H74": 0.93, "H74–Cl70": 2.53, "H74–Cl72": 2.74}, "stiff_vibrations_per_cm": [3952], "bonded_neighbours_Å": {"Cl70": "Si52 2.07", "Cl72": "Si54 2.06", "F73": "H74 0.93", "H74": "F73 0.93"}, "hirshfeld_charges_e": {"Cl70": -0.05, "Cl72": -0.06, "F73": -0.23, "H74": 0.12}, "gap_eV": {"r²SCAN+rVV10": 1.33, "HSE06-D3(BJ)": 1.76}, "dipole_e_Å": -1.02}, {"state": "the path's start", "is": "a minimum", "energy_eV": 0.45, "lengths_Å": {"Si46–F73": 3.01, "Cl64–H74": 1.93, "F73–H74": 0.95, "Si46–Cl64": 2.12}}, {"state": "the saddle", "is": "a saddle", "energy_eV": 1.26, "lengths_Å": {"Si46–F73": 1.91, "Cl64–H74": 1.49, "F73–H74": 1.18, "Si46–Cl64": 2.49}, "angles_deg": {"H74–F73–Si46": 89, "Cl64–Si46–F73": 68, "F73–H74–Cl64": 140, "Si46–Cl64–H74": 63}, "imaginary_wavenumber_per_cm": 487, "stiff_vibrations_per_cm": [1438], "bonded_neighbours_Å": {"Si46": "F73 1.91, Si37 2.35, Si45 2.35, Si43 2.39, Cl64 2.49", "Cl64": "H74 1.49, Si46 2.49", "F73": "H74 1.18, Si46 1.91", "H74": "F73 1.18, Cl64 1.49"}, "hirshfeld_charges_e": {"Si46": 0.15, "Cl64": -0.05, "F73": -0.12, "H74": 0.1}, "gap_eV": {"r²SCAN+rVV10": 1.33, "HSE06-D3(BJ)": 1.76}, "dipole_e_Å": -0.61}, {"state": "the path's end", "is": "a minimum", "energy_eV": -0.38, "lengths_Å": {"Si46–F73": 1.62, "Cl64–H74": 1.28, "F73–H74": 2.03, "Si46–Cl64": 4.84}, "stiff_vibrations_per_cm": [2921], "bonded_neighbours_Å": {"Si46": "F73 1.62, Si37 2.35, Si45 2.35, Si43 2.35", "Cl64": "H74 1.28", "F73": "Si46 1.62", "H74": "Cl64 1.28"}, "hirshfeld_charges_e": {"Si46": 0.17, "Cl64": -0.13, "F73": -0.16, "H74": 0.07}, "gap_eV": {"r²SCAN+rVV10": 1.32, "HSE06-D3(BJ)": 1.76}, "dipole_e_Å": -0.94}, {"state": "the surface after the step", "is": "a minimum", "lengths_Å": {"Si46–F73": 1.61}, "bonded_neighbours_Å": {"Si46": "F73 1.61, Si45 2.35, Si37 2.35, Si43 2.35", "F73": "Si46 1.61"}, "hirshfeld_charges_e": {"Si46": 0.17, "F73": -0.18}, "gap_eV": {"r²SCAN+rVV10": 1.33, "HSE06-D3(BJ)": 1.76}, "band_edges_from_the_vacuum_eV": {"r²SCAN+rVV10": {"highest_filled": -6.09, "lowest_empty": -4.77}, "HSE06-D3(BJ)": {"highest_filled": -6.42, "lowest_empty": -4.66}}, "dipole_e_Å": -0.73}, {"state": "the leaving gas", "is": "a molecule of HCl", "lengths_Å": {"Cl64–H74": 1.28}, "stiff_vibrations_per_cm": [2974], "bonded_neighbours_Å": {"Cl64": "H74 1.28", "H74": "Cl64 1.28"}, "hirshfeld_charges_e": {"Cl64": -0.11, "H74": 0.11}, "homo_lumo_gap_eV": {"r²SCAN+rVV10": 7.8, "HSE06-D3(BJ)": 8.31}}]}, "structures": {"about": "Positions in Å of the reacting groups and the atoms that hold them, with the vacuum along +z. The minima and saddles are r²SCAN+rVV10's. The slab is periodic in its plane, so two bonded atoms may be printed a cell apart.", "the path's start": "Si37 5.77 5.54 13.82; Si43 1.89 5.57 13.70; Si45 3.85 2.21 13.82; Si46 3.79 4.47 14.50; Cl64 3.45 4.66 16.58; F73 5.85 3.28 16.34; H74 5.12 3.70 16.77", "the saddle": "Si37 5.79 5.56 13.77; Si43 1.98 5.52 13.83; Si45 3.84 2.20 13.77; Si46 3.93 4.39 14.62; Cl64 3.09 4.87 16.91; F73 5.11 3.71 15.96; H74 4.38 4.13 16.80", "the path's end": "Si37 5.77 5.55 13.76; Si43 1.92 5.55 13.76; Si45 3.85 2.21 13.76; Si46 3.85 4.44 14.52; Cl64 2.71 5.01 19.19; F73 3.85 4.44 16.13; H74 3.16 4.79 18.01"}, "notes_on_the_results": {"doubts": ["The path's start lies 0.62 eV above the adsorbed complex. No path up to it was converged, so a higher saddle may lie there."]}, "run_times": ["search for the step's paths with the learned potential PET-MAD and D3(BJ) (74 atoms): 725 s on 16 vCPUs (AMD EPYC).", "starts for a second search with the learned potential PET-MAD and D3(BJ) (74 atoms): 105 s on 8 vCPUs (AMD EPYC).", "searches for saddles and their ends with a learned potential, and not DFT (74 atoms): 14 s on one shared H100.", "single points on a second search's paths with the learned potential PET-MAD and D3(BJ) (74 atoms): 36 s on 4 vCPUs (Intel Xeon).", "search for the lowest product with the learned potential PET-MAD and D3(BJ) (74 atoms): 113 s on 16 vCPUs (AMD EPYC).", "first guesses at the step's saddles with the learned potential PET-MAD and D3(BJ) (74 atoms): 121 s on 16 vCPUs (Intel Xeon).", "relaxations with a learned potential, and not DFT (72 atoms): 15 s on one shared H100.", "checks of the proposed structures with the learned potential PET-MAD and D3(BJ) (74 atoms): 14 s on 8 vCPUs (AMD EPYC).", "single points of a molecule or a capped cluster in HSE06-D3(BJ), ωB97M-V, r²SCAN+rVV10, in a triple-zeta basis, in PySCF, 7 runs (2 to 16 atoms): 8 to 132 s each on 8 vCPUs (AMD EPYC, Intel Xeon).", "CCSD(T) of a molecule or a capped cluster in a triple-zeta basis, with MP2 in a quadruple-zeta one, in PySCF, 7 runs (2 to 16 atoms): 6 to 254 s each on 8 vCPUs (AMD EPYC, Intel Xeon)."]}